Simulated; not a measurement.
{"formula": "Mg2NiCu", "space_group": "Fm-3m", "property": "Bader charges", "method": {"name": "r²SCAN, with Bader's analysis of the density", "program": "our DFT code", "known_error": "In our tests on over 100 crystals, our DFT code's and VASP's mean charges of an element differed by 0.01 e in the median, and by about 0.3 e at most, in perchlorates, where our DFT code's match a calculation with all the electrons."}, "notes": ["A Bader charge is not an oxidation state: in a salt it's usually smaller, and in an alloy it also counts how the atoms share the space.", "Our own script averages the atoms' charges, and gives any maximum of the density on a bond between two like atoms of a non-metal or metalloid to those atoms.", "Electrons between the atoms, as in an electride, count as an atom's unless the density has a maximum there."], "structure": {"cell": {"a": 6.133}, "sites": [["Mg", "8c", 0.25, 0.25, 0.25], ["Ni", "4a", 0, 0, 0], ["Cu", "4b", 0.5, 0.5, 0.5]], "relaxed_in": "r²SCAN", "starting_structure": "a calculated one from the Alexandria database"}, "values": {"mean_charges_e": {"Mg": 1.56, "Ni": -1.66, "Cu": -1.45}, "mean_basin_volumes_Å3": {"Mg": 5.6, "Ni": 23.7, "Cu": 22.8}}, "ground_state": {"method": "r²SCAN", "program": "our DFT code", "energy_above_hull_meV_per_atom": 66, "magnetic_order": "none"}, "run_times": {"this_property": ["Our DFT code, r²SCAN single point with Bader charges (4 atoms, 15×15×15 k-mesh): 11 s on 4 vCPUs (AMD EPYC)."]}}